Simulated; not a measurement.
{"formula": "CoClF2", "space_group": "P-1", "property": "relaxed structure and formation energy", "method": {"name": "r²SCAN+U+rVV10 (U = 2.3 eV on Co)", "program": "dft", "known_error": "On oxides and halides with a U in our tests, it missed measured formation enthalpies by 0.03 eV per atom and volumes by 2% on average; but in 131 F-rich crystals, r²SCAN+rVV10, mostly without a U, made every volume smaller than the measured one, by 6% on average. Its competing phases and elements may have used any of our builds. Put on one zero, their energies agreed within 0.13 meV per atom in nine of ten, but about one magnetic run in fifty ended in another state."}, "notes": ["A learned potential took the relaxation's first steps, and DFT finished it. No distortion of lower symmetry was looked for, except any that an order of spins or orbitals brings, so the crystal may be unstable against one.", "The hull is built from a list of measured and predicted phases of these elements, in the same method. Most of those were relaxed by a learned potential and then loosely by DFT, which in a few left the potential's cell as it was.", "The energies of the metals with a U, and of O₂, F₂ and Cl₂, each have a shift that is fitted to measured formation enthalpies.", "In our tests on fluorides of Cr and Co, the method favoured the metal's higher valence by about 0.2 eV per metal atom, which bears on the energy above the hull.", "A label such as F1 counts that element's sites, in the structure's order.", "The formation energy is relative to Co's fitted energy, Cl₂'s fitted energy and F₂'s fitted energy.", "Our list of phases has no other structure of this formula, so none was compared.", "Its gap is called direct or indirect in the zone of the magnetic cell, which is twice as large as the crystal's primitive cell and folds its bands.", "In our tests on five chlorides and bromides, the gap in r²SCAN with a U was up to 1.5 eV too narrow. We have tested no fluoride, whose gap may be several eV too narrow.", "r²SCAN+U+rVV10 can choose the wrong magnetic order, or give one to a crystal that really has none."], "caution": "Some of these results are doubtful; see the notes after them.", "structure": {"cell": {"a": 3.264, "b": 5.391, "c": 7.469, "alpha": 83.72, "beta": 83.65, "gamma": 90.05}, "sites": [["Co", "2i", 0.2512, 0.249, 0.0039], ["Cl", "2i", 0.4106, 0.6715, 0.5222], ["F", "2i", 0.2168, 0.5708, 0.1219], ["F", "2i", 0.2802, 0.9381, 0.8726]], "relaxed_in": "r²SCAN+U+rVV10 (U = 2.3 eV on Co)", "before_relaxation": {"source": "a calculated one from the Alexandria database", "space_group": "P-1", "cell": {"a": 3.301, "b": 5.447, "c": 8.47, "alpha": 83.93, "beta": 86.46, "gamma": 89.97}, "sites": [["Co", "2i", 0.2501, 0.2498, 0.0008], ["Cl", "2i", 0.4097, 0.6681, 0.5221], ["F", "2i", 0.2322, 0.5675, 0.1111], ["F", "2i", 0.2673, 0.9351, 0.8871]]}}, "values": {"formation_energy_eV_per_atom": -1.673, "energy_above_hull_meV_per_atom": 83, "band_gap_eV": 2.04, "gap_is_direct": true, "least_direct_gap_eV": 2.04, "density_g_per_cm3": 3.39, "volume_Å3_per_atom": 16.23, "magnetic_order": "antiferromagnetic", "kind_of_order_is_decided_in_this_method": false, "net_moment_μB_per_formula_unit": 0.0, "dimensions_of_bonding": 2, "is_polar": false, "nearest_neighbours_Å": {"Cl–Cl": 1.99, "Co–F": 2.03}, "neighbours": {"Co": "6 F (2 at 2.03, 2 at 2.07 and 2 at 2.08 Å) [CoF₆ octahedron, angles 76 to 104°]", "Cl": "1 Cl at 1.99 Å", "F1": "3 Co (1 at 2.03 and 2 at 2.07 Å)", "F2": "3 Co (1 at 2.03 and 2 at 2.08 Å)"}, "shortest_distances_of_other_pairs_Å": {"Co–Co": 3.14}, "lowest_mixture_of_other_formulas": [{"formula": "CoF2", "space_group": "P4_2/mnm", "share_of_atoms": 0.75, "formation_energy_eV_per_atom": -2.341, "structure_is_from": "the Materials Project"}, {"formula": "Cl2", "share_of_atoms": 0.25}], "energy_above_that_mixture_meV_per_atom": 83}, "notes_on_the_results": {"notes": ["Through its 6 F, Co shares edges with 6 Co. That count leaves out Cl.", "The strongest bonds, judged by their lengths, form layers and separate Cl₂ groups, and the shortest contact between those is Cl–F at 3.11 Å.", "The magnetic order is undecided, since the lowest states are too close to rank with confidence.", "Occupations of the d shells' natural orbitals, out of 1 for each spin, with U = 2.3 eV on Co: Co, majority 1.00 × 5 and minority 1.00 × 2, 0.09, 0.08, 0.03.", "The electrons with a U may settle in several states, and this is the lowest that a search found in this cell."]}, "run_times": {"relaxation_and_ground_state": ["The learned potential PET-OMat, first guess at the structure, which DFT may not use (8 atoms): 10 s on 4 vCPUs (AMD EPYC).", "r²SCAN+U+rVV10 single point, 9 runs (8 atoms): from 8 s (48 k-points, light settings) to 20 s (84 k-points, spin-polarised) on 4 vCPUs, summing to 2.2 min.", "r²SCAN+U+rVV10 single point, 26 runs (spin-polarised, light settings): from 4 s (16 atoms, 24 k-points) to 15 s (16 atoms, 72 k-points) on 16 vCPUs, summing to 3.9 min.", "r²SCAN+U+rVV10 search for the lowest filling of the orbitals, 2 runs (spin-polarised, light settings): 31 s (16 atoms, 12 k-points) and 2.2 min (8 atoms, 18 k-points) on 4 vCPUs (Intel Xeon).", "r²SCAN+U+rVV10 relaxation, 7 runs (spin-polarised): from 18 s (8 atoms, 84 k-points, 2 steps) to 58 s (16 atoms, 192 k-points, 5 steps) on 16 vCPUs (Intel Xeon), summing to 4.3 min.", "r²SCAN+U+rVV10 single point with band energies, 2 runs (16 atoms, 192 k-points, spin-polarised): 19 s (bands at 29 k-points) and 30 s (bands at 154 k-points) on 16 vCPUs.", "Together these used 2.7 vCPU-hours."]}}